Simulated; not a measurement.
{"title": "A matched pair for the selective deposition of HfO₂: HfCl₄, with pyridine as the inhibitor, on Cu(111) and on ZrO₂", "precursor": "HfCl₄ [hafnium tetrachloride]", "inhibitor": "pyridine", "co-reactant": "H₂O [water]", "series": ["Selective deposition: HfCl₄ [hafnium tetrachloride], after each inhibitor, on two surfaces. The first is bare Cu(111), and the second is hydroxylated monoclinic ZrO₂(-111), with 4.5 bridging OH per nm²", "Selective deposition: HfCl₄ [hafnium tetrachloride], after pyridine, on two surfaces. The first is bare Cu(111), and the second is each member in turn"], "method": "Plane-wave PAW DFT, on periodic slabs. Learned potentials quenched any glass and proposed the poses and paths, and r²SCAN+rVV10 refined the lowest, so it gives the structures, bond lengths and charges. The other functionals' energies are single points on those structures, with hybrids only where the slab has a gap. A lower pose or path may exist, and only a few sorts of first reaction were searched. On a layer those were up to three sorts at what is left of the surface, and one attack on the inhibitor.", "known_errors": "Such calculations failed our test of whether they predict a measured selectivity. A kinetic rule, which we fixed beforehand, turned their energies into a call of growth on one surface, on the other, or with no selectivity. It was right for 22 of 50 published cases (44%), where always saying “no selectivity” is right for 25. Of the 25 selective cases it got 6 and had 3 backwards, and it called 9 of the other 25 selective. Where all the functionals agreed it was right for 19 of 38. On 24 further cases it got 11, as does that same guess. This tests the slabs, the energies and that rule together, and says nothing of any one energy's accuracy. The simpler comparisons of rates that are given here weren't tested themselves, and neither they nor the methods' agreement should be read as a forecast of whether or where a film grows. Each surface is one small, ideal patch, which is taken to stay as it is. A rate is that of the most reactive site that was found, however scarce, so a face with few such sites can seem as reactive as one with many. Steps, grain boundaries, dirt, later reactions, the precursor's decomposition in the gas and the growth of nuclei are left out, so a ratio of first steps' rates isn't a film's selectivity. This method's transition states missed our check against measurements: r²SCAN+rVV10 put 18 of 19, mostly of small molecules on silicon and metals, lower against the gas than experiments do, and was off by 0.38 eV on average (76% of their mean size, or 3.7 decades in a rate at 250 °C), and rev-vdW-DF2 by 0.30 eV (59%). A second check judged r²SCAN+rVV10's mean errors by pass marks that we fixed beforehand. Its measurements are mostly of small molecules, and its desorptions mostly of weakly bound ones, near 200 K. The 55 free-energy barriers to desorption from metals were 22% off, mostly too high, which passes, but is no better than guessing one value for all (rev-vdW-DF2 was 30% off, mostly too low, and misses). Without Au and Ag r²SCAN+rVV10's error is 32%, which would miss. The 31 on bare oxides and graphite were 18% off, which passes (rev-vdW-DF2 was 29% off, and misses). The 20 prefactors of desorption were 1.5 decades off, mostly too high, which only just passes, but is no better than guessing one value for all. The 16 free-energy barriers to a first reaction on metals were 26% off, mostly too low, which misses (rev-vdW-DF2 was 26% off, mostly too low, and misses). The 14 free-energy barriers to a layer's decomposition on metals were 51% off, mostly too high, which misses, and is no better than guessing one value for all (rev-vdW-DF2 was 50% off, and misses). The worst was four times too high, in a perfect layer that left its fragments no free site, and 3 more layers gave no value. The 10 chances that a precursor reacts at a collision were 4.2 decades off, too high in 8, which misses, and is no better than guessing one value for all (rev-vdW-DF2 was 4.0 decades off, too high in 8, and misses). About half of those references are our estimates from the dose that saturates a face, whereas the calculation is for its best site. The 12 chances that H₂ or CH₄ reacts at a collision with a metal were 1.6 decades off, too high in 12, which passes (rev-vdW-DF2 was 1.0 decades off, too high in 10, and passes). The 43 full layers' densities were 27% off, which misses. On metals the outcome was right for 42 of 43 molecules that react on heating, and 18 of 27 that leave whole, which misses. Another 5 of its slowest cases hadn't ended. No rate was checked for a precursor of Mo, Ru or Hf, on a native oxide, or for any precursor on a layer.", "definitions": "Energies are electronic ones, in eV, with no zero-point term. A binding energy, a top and a reaction energy count from the surface and the molecule apart, and are negative where they lie lower. A reaction's top is its highest saddle, or what stands in for one, and its products may lie higher still. Its barrier is that top above the whole molecule's bound state, as it's given. No barrier was searched between that state and the gas or a path's start, so the desorption barrier is taken as the binding's size. A reaction's values are those of the site where its path was followed, and its product may lie lower at another. A table of the fastest reaction's rates takes each method's own fastest at each temperature. But on a layer each reaction's way in from the gas was followed too, and gives the top where it's the harder step. A layer's loss counts from the intact layer, with any co-reactant apart. It's that of one of the better-held molecules, so a weaker one may go sooner, and the last ones later. A method that has no value for it is given r²SCAN+rVV10's in the fates. Those and the uptakes are a freshly dosed layer's, before any co-reactant. A star marks what is bound to the surface, and ·H a molecule or ligand that has taken up a hydrogen.", "rates": {"about": "Rates are by transition-state theory, from each named method's energies on r²SCAN+rVV10's structures, with a value for each temperature. The spread is the range of the methods' logarithms. rev-vdW-DF2 and optB88-vdW are close kin, so their agreement shows little. Gases are ideal, with their translation, rigid rotation, symmetry number and spin. Calculated vibrations are r²SCAN+rVV10's harmonic ones, of the whole molecule and of the surface's light atoms that it engages. A small imaginary one counts as real, and any under 50 cm⁻¹ is raised to that. Vibrations from the clean face are r²SCAN+rVV10's harmonic ones for the same sort of state without the inhibitor, so they leave out any entropy that crowding takes. Estimated vibrations come from a rule of ours, which turns a gas's rigid motions into soft vibrations and is fitted to calculated ones, so their prefactors are only typical ones. On 919 calculated states, most of them outside that fit, it misses the free energy's thermal part by 12% on average (about 13-fold in a rate at 280 °C), and by far more with bulky ligands, so it's shifted to match a like calculated state where there is one. Every site is taken to cover 0.2 nm², to match the calculated one, to ignore its neighbours and to trap each molecule that strikes it while it's empty. Desorption follows from that by detailed balance. “At once” marks a constant over kT/h, about 10¹³ s⁻¹, where this theory fails and no spread is given. A reaction's rate is how fast an unreacted site is converted for good, if that were its only reaction. A product can fall back until its by-product leaves, or until a further step uses it up, which is assumed to take a second. Only the time that a site spends unreacted is counted, so a rate can exceed that step's. A layer's group that leaves as a molecule counts as lost only once it's in the gas. An H atom that splits off an arriving molecule on a metal is assumed not to return. The rate includes the wait for a molecule, so it can't exceed the collisions, and methods that all reach that limit may still differ on the barrier. Tunnelling, other conformers and a weakly bound molecule's free gliding are left out, so the spread isn't the whole error. These are single steps on an ideal face, and not rates of growth.", "celsius": [150, 250, 350], "pressures_Pa": {"precursor": 10, "inhibitor": 100, "co-reactant": 100}}, "surfaces": {"Cu(111)": {"is": "bare Cu(111)", "work_function_eV": {"r²SCAN+rVV10": 4.93}}, "ZrO₂": {"is": "hydroxylated monoclinic ZrO₂(-111), with 4.5 bridging OH per nm²", "note": "Every OH bridges two Zr, whereas half of those on the like face of HfO₂ are terminal, so the two differ in their sites as well as their cation.", "slab's_band_edges_from_the_vacuum_eV": {"r²SCAN+rVV10": {"highest_filled": -6.52, "lowest_empty": -2.09}, "HSE06-D3(BJ)": {"highest_filled": -7.22, "lowest_empty": -1.67}}}}, "precursor_on_the_clean_surfaces": {"Cu(111)": {"cell": "0.88 nm², 64 atoms before the gas, 4×4 k-points and 510 eV", "whole_molecule": {"held_by": "4 bonds between its Hf and the face's Cu and 3 bonds between its Cl and the face's Cu", "shortest_distances_Å": {"its Hf to the face's Cu": 2.51, "its Cl to the face's Cu": 2.43}, "its_most_stretched_bond": "Hf–Cl, by 8%", "bader_charge_of_the_bound_molecule_e": -0.3, "binding_energy_eV": {"r²SCAN+rVV10": -1.24, "rev-vdW-DF2": -0.72, "optB88-vdW": -0.78, "spread": "0.52 eV (42%)"}, "vibrations": "calculated", "desorption": {"log10_prefactor_per_second_at_250_C": 16.5, "log10_rate_constant_per_second": {"r²SCAN+rVV10": [3.0, 5.6, 7.4], "rev-vdW-DF2": [9.2, 10.6, 11.6], "optB88-vdW": [8.5, 10.1, 11.1], "spread": [6.2, 5.0, 4.2]}}}, "fastest_reaction_by_r²SCAN+rVV10_at_250_C": {"equation": "HfCl₄ → HfCl₃* + Cl*", "doubts": ["Some of these results are doubtful; see the notes after them."], "sort": "scission of its Hf–Cl bond", "lengths_at_its_top_Å": {"Hf–Cl, parting": 2.95}, "bader_charge_of_the_gas's_atoms_at_its_end_e": -0.21, "vibrations": "calculated", "log10_prefactor_per_second_at_250_C": 12.8, "notes_on_the_results": {"doubts": ["By r²SCAN+rVV10 at 250 °C its product mostly falls back, so its rate rests on the assumed further step, and would be higher if that is quicker, as when its parts move apart on the metal or one of them desorbs."]}}}, "ZrO₂": {"cell": "1.33 nm², 126 atoms before the gas, 1×1 k-points and 540 eV", "doubts": ["Some of these results are doubtful; see the notes after them."], "whole_molecule": {"held_by": "2 bonds between its Hf and the face's O, 2 bonds between its Cl and the face's Zr and 1 hydrogen bond between its Cl and the face's H", "shortest_distances_Å": {"its Hf to the face's O": 2.09, "its Cl to the face's Zr": 2.78, "its Cl to the face's H": 2.09}, "its_most_stretched_bond": "Hf–Cl, by 11%", "bader_charge_of_the_bound_molecule_e": -0.18, "binding_energy_eV": {"r²SCAN+rVV10": -3.46, "rev-vdW-DF2": -2.94, "optB88-vdW": -3.14, "HSE06-D3(BJ)": -3.88, "ωB97M-V": -3.7, "spread": "0.94 eV (27%)"}, "vibrations": "calculated", "desorption": {"log10_prefactor_per_second_at_250_C": 17.4, "log10_rate_constant_per_second": {"r²SCAN+rVV10": [-22.8, -15.1, -9.9], "rev-vdW-DF2": [-16.5, -10.0, -5.6], "optB88-vdW": [-18.9, -12.0, -7.3], "HSE06-D3(BJ)": [-27.7, -19.1, -13.2], "ωB97M-V": [-25.6, -17.3, -11.8], "spread": [11.2, 9.1, 7.6]}}}, "fastest_reaction_by_r²SCAN+rVV10_at_250_C": {"equation": "O–H* + HfCl₄ → O–HfCl₃* + HCl", "doubts": ["Some of these results are doubtful; see the notes after them."], "sort": "exchange of its Cl with the face's O–H", "lengths_at_its_top_Å": {"O–H, parting": 1.11, "H–Cl, forming": 1.68, "Hf–O, forming": 1.95}, "reaction_energy_with_the_by_product_in_the_gas_eV": {"r²SCAN+rVV10": -1.85, "rev-vdW-DF2": -1.54, "optB88-vdW": -1.66, "HSE06-D3(BJ)": -2.25, "ωB97M-V": -2.0, "spread": "0.71 eV (38%)"}, "desorption_barrier_of_the_by_product_eV": {"r²SCAN+rVV10": 0.56, "rev-vdW-DF2": 0.51, "optB88-vdW": 0.56, "HSE06-D3(BJ)": 0.61, "ωB97M-V": 0.51, "spread": "0.10 eV (18%)"}, "vibrations": "calculated and estimated", "log10_prefactor_per_second_at_250_C": 13.2, "notes_on_the_results": {"doubts": ["A stretch of its way has no located saddle, and a higher one may lie there.", "Its top has no imaginary vibration among the atoms that were moved, so it's very flat, or needs more of the face to move.", "One of its bonds parts where no saddle was located, so its saddle is that of another stage.", "Its saddle is very loose, or another motion's."]}}, "other_reactions": [{"equation": "HfCl₄ → HfCl₃* + Cl*", "doubts": ["Some of these results are doubtful; see the notes after them."], "notes_on_the_results": {"doubts": ["At 250 °C its product mostly falls back.", "Its product is only a shoulder just past the saddle, and no settled form of it was found.", "Its top has no imaginary vibration among the atoms that were moved, so it's very flat, or needs more of the face to move.", "Its saddle is very loose, or another motion's."]}}], "notes_on_the_results": {"doubts": ["The face has rearranged under the bound molecule, in that 1 of its Zr–O bonds parted. The binding includes that, and no barrier to it was searched for."]}}}, "inhibitor_on_the_clean_surfaces": {"Cu(111)": {"cell": "0.88 nm², 64 atoms before the gas, 4×4 k-points and 510 eV", "whole_molecule": {"held_by": "1 bond between its N and the face's Cu", "shortest_distances_Å": {"its N to the face's Cu": 2.07}, "bader_charge_of_the_bound_molecule_e": 0.04, "binding_energy_eV": {"r²SCAN+rVV10": -0.98, "rev-vdW-DF2": -0.78, "optB88-vdW": -0.84, "spread": "0.20 eV (20%)"}, "vibrations": "calculated", "desorption": {"log10_prefactor_per_second_at_250_C": 16.4, "log10_rate_constant_per_second": {"r²SCAN+rVV10": [6.1, 8.1, 9.4], "rev-vdW-DF2": [8.5, 10.0, 11.0], "optB88-vdW": [7.7, 9.4, 10.5], "spread": [2.4, 1.9, 1.6]}}}, "fastest_reaction_by_r²SCAN+rVV10_at_250_C": {"equation": "pyridine → C₅H₄N* + H*, by C–H scission", "doubts": ["Some of these results are doubtful; see the notes after them."], "sort": "scission of one of its C–H bonds", "lengths_at_its_top_Å": {"C–H, parting": 1.57}, "bader_charge_of_the_gas's_atoms_at_its_end_e": -0.69, "reaction_energy_eV": {"r²SCAN+rVV10": -0.76, "rev-vdW-DF2": -0.35, "optB88-vdW": -0.32, "spread": "0.44 eV (58%)"}, "vibrations": "calculated", "log10_prefactor_per_second_at_250_C": 12.6, "notes_on_the_results": {"doubts": ["By r²SCAN+rVV10 at 250 °C its H could return within a second, so its rate holds only if that H is carried off."]}}}, "ZrO₂": {"cell": "1.33 nm², 126 atoms before the gas, 1×1 k-points and 540 eV", "doubts": ["Some of these results are doubtful; see the notes after them."], "whole_molecule": {"held_by": "1 bond between its N and the face's Zr", "shortest_distances_Å": {"its N to the face's Zr": 2.48}, "bader_charge_of_the_bound_molecule_e": 0.06, "binding_energy_eV": {"r²SCAN+rVV10": -1.25, "rev-vdW-DF2": -1.13, "optB88-vdW": -1.25, "HSE06-D3(BJ)": -1.36, "ωB97M-V": -1.25, "spread": "0.23 eV (18%)"}, "vibrations": "calculated", "desorption": {"log10_prefactor_per_second_at_250_C": 17.0, "log10_rate_constant_per_second": {"r²SCAN+rVV10": [3.6, 6.2, 7.9], "rev-vdW-DF2": [5.1, 7.4, 8.9], "optB88-vdW": [3.6, 6.2, 7.9], "HSE06-D3(BJ)": [2.2, 5.1, 7.0], "ωB97M-V": [3.6, 6.2, 7.9], "spread": [2.9, 2.3, 1.9]}}}, "reactions": "None was found, of the sorts that are searched.", "notes_on_the_results": {"doubts": ["The face has rearranged under the bound molecule, in that 1 of its Zr–O bonds parted. The binding includes that, and no barrier to it was searched for."]}}}, "inhibitor_layers": {"Cu(111)": {"form": "a layer of C₅H₄N from pyridine, held by N–Cu and C–Cu bonds (pyridine → C₅H₄N* + ½ H₂)", "molecules_in_the_cell": 7, "molecules_per_nm2": 4.7, "height_Å": 5.3, "bonds_to_the_face": {"C–Cu": {"for_each_molecule": 1.7, "mean_Å": 2.06}, "N–Cu": {"for_each_molecule": 1.0, "mean_Å": 2.0}}, "share_of_the_face_hidden_from_above": 0.95, "widest_opening_from_above_Å": 1.0, "widest_opening_with_one_missing_Å": 2.7, "energy_of_adding_the_first_eV": {"r²SCAN+rVV10": -0.44, "rev-vdW-DF2": -0.2, "optB88-vdW": -0.22, "spread": "0.24 eV (55%)"}, "loss_by_H₂O": {"equation": "C₅H₄N* + H₂O → pyridine + OH*", "doubts": ["Some of these results are doubtful; see the notes after them."], "reaction_energy_with_the_by_product_in_the_gas_eV": {"r²SCAN+rVV10": 0.17, "rev-vdW-DF2": 0.15, "optB88-vdW": 0.19, "spread": "0.04 eV (24%)"}, "vibrations": "calculated", "log10_rate_per_molecule_per_second": {"r²SCAN+rVV10": [-5.6, -4.2, -3.2], "rev-vdW-DF2": [-6.6, -5.0, -3.9], "optB88-vdW": [-5.8, -4.3, -3.3], "spread": [1.0, 0.8, 0.7]}, "notes_on_the_results": {"doubts": ["A stretch of its way has no located saddle, and a higher one may lie there."]}}, "notes_on_the_results": {"doubts": ["At 200 °C, with the inhibitor at 100 Pa and what it gives off at 0.1 Pa, this layer's free energy is about 0.8 eV a cell above that of a layer of 2 molecules, by r²SCAN+rVV10 and a lone molecule's thermal terms. So it would fill only with more of the inhibitor, or less of that gas."]}}, "ZrO₂": {"form": "a layer of whole pyridine molecules (pyridine → pyridine*)", "molecules_in_the_cell": 5, "molecules_per_nm2": 3.8, "height_Å": 4.9, "bonds_to_the_face": {"N–Zr": {"for_each_molecule": 1.0, "mean_Å": 2.5}}, "share_of_the_face_hidden_from_above": 0.78, "widest_opening_from_above_Å": 2.4, "widest_opening_with_one_missing_Å": 3.4, "face's_protons_left_in_the_cell": {"O–H": 6}, "energy_of_adding_the_first_eV": {"r²SCAN+rVV10": -1.19, "rev-vdW-DF2": -1.05, "optB88-vdW": -1.19, "HSE06-D3(BJ)": -1.26, "ωB97M-V": -1.26, "spread": "0.21 eV (18%)"}, "notes_on_the_results": {"doubts": ["By r²SCAN+rVV10 this form wouldn't be taken up in 100 s at 100 Pa and then stay for a second, between 100 and 300 °C, so the layer may not form."]}}}, "precursor_on_a_full_layer": {"Cu(111)": {"note": "These take the layer as given, though r²SCAN+rVV10 doesn't show it to stay at 350 °C.", "cell": "1.48 nm², with 178 atoms in the slab and its layer, 2×2 k-points and a cutoff of 510 eV", "not_searched": ["The products of an attack at the N that anchors the inhibitor, with a ligand going to the face's Cu didn't keep their bonds as DFT relaxed them."], "whole_molecule": {"held_by": "no bond or hydrogen bond, going by distances", "shortest_distances_Å": {"its Hf to an inhibitor's H": 3.07}, "height_of_its_Hf_above_the_undisturbed_layer's_highest_heavy_atom_Å": 3.6, "bader_charge_of_the_bound_molecule_e": -0.15, "binding_energy_eV": {"r²SCAN+rVV10": -0.38, "rev-vdW-DF2": -0.34, "optB88-vdW": -0.5, "spread": "0.16 eV (42%)"}, "vibrations": "estimated", "desorption": {"log10_rate_constant_per_second": {"r²SCAN+rVV10": ["at once", "at once", "at once"], "rev-vdW-DF2": ["at once", "at once", "at once"], "optB88-vdW": [11.9, 12.8, "at once"]}}}, "fastest_reaction_by_r²SCAN+rVV10_at_250_C": {"equation": "HfCl₄ → HfCl₃* + Cl*", "doubts": ["Some of these results are doubtful; see the notes after them."], "sort": "scission of its Hf–Cl bond", "lengths_at_its_top_Å": {"Hf–Cl, parting": 3.4}, "reaction_energy_eV": {"r²SCAN+rVV10": 0.29, "rev-vdW-DF2": 0.66, "optB88-vdW": 0.53, "spread": "0.37 eV (128%)"}, "vibrations": "from the clean face and estimated", "log10_prefactor_per_second_at_250_C": 12.7, "notes_on_the_results": {"doubts": ["By r²SCAN+rVV10 at 250 °C its product mostly falls back, so its rate rests on the assumed further step, and would be higher if that is quicker.", "The search moved inhibitors by up to 2.0 Å across the face, and the energies include that. No barrier to those moves was calculated, so the layer may block more than this shows."]}}}, "ZrO₂": "It wasn't calculated, since this layer isn't shown to stay at any of these temperatures, by any of the methods."}, "precursor_on_a_layer_with_one_molecule_missing": {"Cu(111)": {"note": "These take the layer as given, though r²SCAN+rVV10 doesn't show it to stay at 350 °C.", "cell": "1.48 nm², with 168 atoms in the slab and its layer, 2×2 k-points and a cutoff of 510 eV", "doubts": ["Some of these results are doubtful; see the notes after them."], "whole_molecule": {"held_by": "bonding of its Hf to an inhibitor's C", "shortest_distances_Å": {"its Hf to an inhibitor's C": 2.66}, "height_of_its_Hf_above_the_undisturbed_layer's_highest_heavy_atom_Å": 1.2, "bader_charge_of_the_bound_molecule_e": -0.14, "binding_energy_eV": {"r²SCAN+rVV10": -0.73, "rev-vdW-DF2": -0.6, "optB88-vdW": -0.83, "spread": "0.23 eV (32%)"}, "vibrations": "estimated", "desorption": {"log10_prefactor_per_second_at_250_C": 16.8, "log10_rate_constant_per_second": {"r²SCAN+rVV10": [8.9, 10.4, 11.5], "rev-vdW-DF2": [10.4, 11.6, 12.4], "optB88-vdW": [7.7, 9.4, 10.6], "spread": [2.7, 2.2, 1.8]}}}, "notes_on_the_results": {"doubts": ["The whole precursor also has a lower state between the inhibitors. In r²SCAN+rVV10 it lies at -1.30 eV from the gas, and a held structure on that way in at -0.63. The rates don't wait in it, and so may be too high where it's cool."]}}, "ZrO₂": "It wasn't calculated, since this layer isn't shown to stay at any of these temperatures, by any of the methods."}, "comparison": {"about": "These are calculated steps on ideal slabs, and no forecast of whether or where a film grows, even where the methods agree. A rule that we built on such steps called 22 of 50 published cases of selective deposition rightly (44%), where always saying “no selectivity” gets 25. What follows comes from the same states as the rates above. The precursor's uptake is how often an empty site gains it for at least a second. Where the bound molecule stays that long, every collision is assumed to count, less any that a calculated saddle before that state turns back. Otherwise it's the collisions times the chance of its likeliest reaction that leaves its central atom there. It has a range where a product can fall back or carry that atom off, or where the whole molecule, if it ignored its neighbours, would fill most sites but leaves within a second, as the further step that uses that state up takes a second or no time. Where r²SCAN+rVV10 has a by-product leave within that second, its calculated exit is the further step, and gives no range. By our own criterion the inhibitor stays where a lone molecule takes the layer's form within 100 s at 100 Pa, and then can't return to the gas within a second. A form that loses an H to a metal, or an acidic one to a bare metallic nitride's N or a metal's adsorbed O (whose hop to the metal is assumed), stays instead unless it's over 0.2 eV uphill in free energy, with that H adsorbed or gone as H₂ at 0.1 Pa, and always where we lack the H's energy. The layer is then taken to be complete, unless heat removes one of its molecules, or takes one over the top of a scission on a metal (other than a β hydrogen's), within a second, which may only thin it, and the precursor then has no rate. Nor has it where a form that wouldn't last crosses such a top, or loses one of two fragments other than H, sooner than it returns to the gas. Otherwise, where no form stays the surface is taken to be clean, though a few molecules may still break there, and where only another form does, whose layer wasn't calculated, the precursor has no rate. A layer is full by our own cut-off on what a further molecule gains, and a missing molecule's site is as it was before the inhibitor came. Further bonds, cross-links and reactions of a molecule's leftover ligands are left out, and only a few sorts of loss were searched. A form that has given off a by-product is assumed not to return, though on a hydroxylated oxide it might, by taking a neighbouring OH's proton.", "the_inhibitor's_fate": {"Cu(111)": {"note": "These leave out its decomposition, which has no calculated rate.", "r²SCAN+rVV10": ["stays but may not fill its layer", "stays only if its by-product can't return", "doesn't stay"], "rev-vdW-DF2": ["doesn't stay", "doesn't stay", "doesn't stay"], "optB88-vdW": ["doesn't stay", "doesn't stay", "doesn't stay"]}, "ZrO₂": {"r²SCAN+rVV10": ["doesn't stay", "doesn't stay", "doesn't stay"], "rev-vdW-DF2": ["doesn't stay", "doesn't stay", "doesn't stay"], "optB88-vdW": ["doesn't stay", "doesn't stay", "doesn't stay"], "HSE06-D3(BJ)": ["doesn't stay", "doesn't stay", "doesn't stay"], "ωB97M-V": ["doesn't stay", "doesn't stay", "doesn't stay"]}}, "log10_of_the_precursor's_uptake_on_Cu(111)_over_that_on_ZrO₂": {"without the inhibitor": {"r²SCAN+rVV10": ["-3.0 to 0.0", "-5.5 to 0.0", "-7.2 to 0.0"], "rev-vdW-DF2": ["-8.8 to 0.0", "-10.2 to 0.0", "-11.1 to -0.1"], "optB88-vdW": ["-8.1 to 0.0", "-9.6 to 0.0", "-10.6 to 0.0"], "spread": [5.8, 4.7, 3.9]}}, "at_250_C": {"the inhibitor": "By r²SCAN+rVV10, on Cu(111) the inhibitor stays only if its by-product can't return, and on ZrO₂ it doesn't stay. On Cu(111) the layer's form lasts only if the H that it loses is carried off. On Cu(111) the full layer's free energy is about 1.2 eV a cell above that of the clean face, with its by-product at 0.1 Pa, so it may not fill. On Cu(111) no rate is given for the layer's loss by heat. By rev-vdW-DF2 and optB88-vdW, on Cu(111) it doesn't stay.", "without the inhibitor": "By r²SCAN+rVV10, on Cu(111) the precursor is taken up by reacting (HfCl₄ → HfCl₃* + Cl*), at about 10^-1 s⁻¹, or at about 10^4 s⁻¹ if that product, which can fall back, is used up at once. On ZrO₂ the precursor binds by 3.5 eV and stays, and is assumed to be taken up at every collision, which is an upper limit, as any barrier on its way in is left out. On ZrO₂ the face has to rearrange to reach its bound state. Its calculated uptake is left undecided between the two by all 3 methods."}}}